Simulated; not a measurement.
{"formula": "ScAgAl", "space_group": "P-6m2", "property": "plasma frequency and Fermi velocity", "method": {"name": "r²SCAN", "program": "The DFT code and BoltzTraP2 26.3.1", "known_error": "In our tests on 28 metals, its plasma frequencies missed the measured ones by 13% in the median and were mostly too high, most of all in the magnets Fe and FeSn, at 1.7 and 2.6 times the measured."}, "notes": ["BoltzTraP2 interpolated the bands from 297 irreducible k-points. The sums over the Fermi surface are at 300 K, without spin–orbit coupling. The plasma frequency is Drude's, unscreened. All electrons are taken to have one mean free path λ, which isn't calculated. Correlations that make electrons heavier are left out.", "These are the figures of the magnetic order that is given, and can change much with that order."], "caution": "The crystal's structure or ground state is in some doubt; see the notes after the results.", "structure": {"cell": {"a": 4.52, "c": 3.183}, "sites": [["Sc", "1a", 0, 0, 0], ["Ag", "1d", "1/3", "2/3", 0.5], ["Al", "1f", "2/3", "1/3", 0.5]], "relaxed_in": "r²SCAN", "starting_structure": "a calculated one from the Alexandria database"}, "values": {"plasma_frequency_eV": 4.89, "rms_fermi_velocity_1e5_m_per_s": 5.18, "resistivity_times_mean_free_path_1e-16_ohm_m2": 11.6, "lowest_plasma_frequency_eV": 4.08, "highest_plasma_frequency_eV": 6.19, "resistivity_times_mean_free_path_along_best_axis_1e-16_ohm_m2": 7.58, "resistivity_times_mean_free_path_along_worst_axis_1e-16_ohm_m2": 15.7, "spin_polarisation_of_current_percent": 12}, "ground_state": {"method": "r²SCAN", "program": "dft", "energy_above_hull_meV_per_atom": 23, "magnetic_order": "ferromagnetic"}, "notes_on_the_results": {"notes": ["The plasma frequency is 4.08 eV in the ab plane and 6.19 along c, with a root mean square of 4.89.", "The resistivity times λ is 15.7 × 10⁻¹⁶ Ω m² in the ab plane and 7.58 along c, with a harmonic mean of 11.6.", "The mean plasma frequency is 3.65 eV for the majority spin and 3.25 eV for the minority spin, which add in squares. In these sums the two spins have 0.44 and 0.20 states per eV and atom, with root-mean-square velocities of 4.65 and 6.22 × 10⁵ m/s. With one relaxation time, the current's spin polarisation is 12%, in favour of the majority spin.", "The remaining notes are on the crystal's structure and ground state.", "Learned potentials relaxed some other structures of this formula and put them higher, and DFT didn't calculate them, so one may still be lower.", "DFT often gives a metal weak moments that the real one lacks, so this one's may not be real."]}, "run_times": {"this_property": ["r²SCAN single point with band energies, 3 runs (3 atoms, 4,725 k-points, spin-polarised): from 22 s (bands at 112 k-points) to 49 s (bands at 320 k-points) on 4 vCPUs (AMD EPYC), summing to 95 s.", "BoltzTraP2, band interpolation and Boltzmann transport, 2 runs (3 atoms, 8 bands): 16 s (112 irreducible k-points) and 19 s (297 irreducible k-points) on 4 vCPUs (AMD EPYC).", "Together these used 8.7 vCPU-minutes."]}}